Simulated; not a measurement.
{"formula": "VCr4Ir5", "space_group": "P4/mmm", "property": "magnetic ground state among collinear orders", "method": {"name": "r²SCAN", "program": "dft", "known_error": "On metals of V to Ni other than oxides and halides in our tests, it told rightly whether a magnet has a net moment or is an antiferromagnet in 82 of 96, made strong magnets' net moments 14% too large on average, and gave moments to 13 of 22 that have no magnetic order. Its competing phases and elements may have used any of our builds. Put on one zero, their energies agreed within 0.13 meV per atom in nine of ten, but about one magnetic run in fifty ended in another state."}, "notes": ["The moments are spins alone, and a site's is that within a sphere whose radius is about 0.4 of its atom's shortest bond.", "A label such as Cr1 counts that element's sites, in the structure's order.", "The values with spin–orbit coupling rest on a further run, with no atom moved and the spins started along c. All the others leave it out.", "r²SCAN puts the magnetic metals Cr, Fe and Co too low in energy beside many of their compounds, so one that has been made can seem unstable, most of all where that element is among its competing phases.", "Plain r²SCAN's moments in the antiferromagnetic metals that we tested were about right where the measured ones are large, but 1 to 2 μB too high where those are about 2 μB or less. Plain r²SCAN also gives moments, small or large, to many metals that have no magnetic order.", "r²SCAN's large moments on Cr made several metals' volumes over 5% too large in our tests."], "caution": "Some of these results are doubtful; see the notes after them.", "structure": {"cell": {"a": 2.72, "c": 18.427}, "sites": [["V", "1a", 0, 0, 0], ["Cr", "2g", 0, 0, 0.1996], ["Cr", "2g", 0, 0, 0.3999], ["Ir", "1d", 0.5, 0.5, 0.5], ["Ir", "2h", 0.5, 0.5, 0.0976], ["Ir", "2h", 0.5, 0.5, 0.2996]], "relaxed_in": "r²SCAN", "starting_structure": "a calculated one from the Alexandria database"}, "values": {"magnetic_order": "antiferromagnetic", "kind_of_order_is_decided_in_this_method": false, "net_moment_μB_per_formula_unit": 0.0, "site_moments_μB": {"V": [0.27, -0.27], "Cr1": [2.63, -2.63], "Cr2": [2.64, -2.64]}, "with_spin_orbit": {"sizes_of_spin_moments_μB": {"V": 0.22, "Cr": 2.62}}, "without_it_on_the_same_k_points": {"sizes_of_spin_moments_μB": {"V": 0.26, "Cr": 2.64}}, "list_of_orders": [{"order": "the ground state's order (spins opposed in all of the Cr1–Cr1 pairs at 2.77 Å, none of the Cr1–Cr2 pairs at 3.56 Å, none of the Cr2–Cr2 pairs at 3.56 Å and none of the Cr1–Cr1 pairs at 7.19 Å)", "energy_meV_per_magnetic_atom": -206}, {"order": "spins opposed in all of the Cr1–Cr1 pairs at 2.77 Å, none of the Cr1–Cr2 pairs at 3.56 Å, none of the Cr2–Cr2 pairs at 3.56 Å and all of the Cr1–Cr1 pairs at 7.19 Å", "energy_meV_per_magnetic_atom": -206}, {"order": "spins opposed in all of the Cr1–Cr1 pairs at 2.77 Å, none of the Cr1–Cr2 pairs at 3.56 Å, all of the Cr2–Cr2 pairs at 3.56 Å and none of the Cr1–Cr1 pairs at 7.19 Å", "energy_meV_per_magnetic_atom": -186}, {"order": "parallel spins", "energy_meV_per_magnetic_atom": 0}]}, "ground_state": {"method": "r²SCAN", "program": "dft", "energy_above_hull_meV_per_atom": 20}, "notes_on_the_results": {"notes": ["By their coarse meshes of k-points, the list's energies can be several meV off.", "The magnetic order is undecided, since the lowest states are too close to rank with confidence. One of them has a net moment of 0.7 μB per formula unit, and the values are for another. Spins are opposed in all of the Cr1–Cr1 pairs at 2.72 Å and in all of the Cr2–Cr2 pairs at 2.72 Å. The spins form alternating (110) layers, 1.9 Å apart.", "This is the lowest state found from 27 collinear starts. The list's distances and energies, per Cr, are from rougher runs with fewer k-points, on the structure relaxed from parallel spins. With the two compared states relaxed and with the full k-points, this state lies 228 meV per Cr below parallel spins. The list leaves out further states, from −185 up."]}}